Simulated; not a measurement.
{"formula": "FeP3O9", "space_group": "P-1", "property": "electric field gradients and quadrupole couplings", "method": {"name": "r²SCAN+U (U = 2.5 eV on Fe)", "program": "dft", "known_error": "In our tests on 74 crystals, none a known magnet or with a U, 83 quadrupole couplings lay typically 10% from the measured ones, but small ones can be far off, and in four salts with nearly degenerate d orbitals Fe's Mössbauer splittings were mostly 1.6 to 3 times too large."}, "notes": ["The gradients are for atoms at rest. Vzz is the tensor's principal value of largest size. A coupling is the size of eQVzz/h, for the isotope's tabulated quadrupole moment Q (Stone, IAEA, INDC(NDS)-0833, 2021). A site's number counts its element's sites in the structure's order.", "The gradients are those of the magnetic state, whose order, uneven filling of the orbitals or slight distortion can give a site a gradient or an asymmetry that the structure's symmetry forbids. Where it makes a site's atoms differ, the largest is given. An NQR line leaves out the hyperfine field of that order, which would split it.", "The remaining notes are on the crystal's structure and ground state.", "In our tests on oxides, the gap in r²SCAN with a U missed measured ones by 0.5 eV on average, and was about as often too wide as too narrow.", "r²SCAN+U can choose the wrong magnetic order, or give one to a crystal that really has none."], "caution": "Some of these results are doubtful; see the notes after them.", "structure": {"cell": {"a": 6.937, "b": 7.293, "c": 6.508, "alpha": 86.78, "beta": 90.64, "gamma": 74.24}, "sites": [["Fe", "2i", 0.0992, 0.1376, 0.1472], ["P", "2i", 0.0175, 0.2277, 0.6478], ["P", "2i", 0.2416, 0.4526, 0.8706], ["P", "2i", 0.4029, 0.7596, 0.3349], ["O", "2i", 0.0628, 0.0806, 0.8306], ["O", "2i", 0.088, 0.1533, 0.4463], ["O", "2i", 0.1114, 0.3965, 0.6907], ["O", "2i", 0.2131, 0.6693, 0.3643], ["O", "2i", 0.1638, 0.6622, 0.8904], ["O", "2i", 0.2373, 0.325, 0.058], ["O", "2i", 0.3344, 0.9258, 0.1767], ["O", "2i", 0.4965, 0.7767, 0.5308], ["O", "2i", 0.4593, 0.4132, 0.7898]], "relaxed_in": "r²SCAN+U (U = 2.5 eV on Fe)", "starting_structure": "a calculated one from the Materials Project"}, "values": {"sites": {"Fe": {"Vzz_1e21_V_per_m2": -5.81, "asymmetry": 0.71}, "P1": {"Vzz_1e21_V_per_m2": -5.22, "asymmetry": 0.33}, "P2": {"Vzz_1e21_V_per_m2": 6.24, "asymmetry": 0.98}, "P3": {"Vzz_1e21_V_per_m2": -9.53, "asymmetry": 0.27}, "O1": {"Vzz_1e21_V_per_m2": 9.14, "asymmetry": 0.74, "Vzz_axis": "towards a neighbouring P", "isotope": "17O", "quadrupole_coupling_size_MHz": 5.66, "highest_NQR_line_MHz": 1.56}, "O2": {"Vzz_1e21_V_per_m2": 10.7, "asymmetry": 0.13, "Vzz_axis": "towards a neighbouring P", "isotope": "17O", "quadrupole_coupling_size_MHz": 6.59, "highest_NQR_line_MHz": 1.97}, "O3": {"Vzz_1e21_V_per_m2": 14.2, "asymmetry": 0.31, "Vzz_axis": "at 20° to its shortest bond (to P)", "isotope": "17O", "quadrupole_coupling_size_MHz": 8.8, "highest_NQR_line_MHz": 2.59}, "O4": {"Vzz_1e21_V_per_m2": 13.5, "asymmetry": 0.51, "Vzz_axis": "at 24° to its shortest bond (to P)", "isotope": "17O", "quadrupole_coupling_size_MHz": 8.34, "highest_NQR_line_MHz": 2.39}, "O5": {"Vzz_1e21_V_per_m2": 9.89, "asymmetry": 0.2, "Vzz_axis": "towards a neighbouring P", "isotope": "17O", "quadrupole_coupling_size_MHz": 6.12, "highest_NQR_line_MHz": 1.82}, "O6": {"Vzz_1e21_V_per_m2": 9.63, "asymmetry": 0.25, "Vzz_axis": "towards a neighbouring P", "isotope": "17O", "quadrupole_coupling_size_MHz": 5.96, "highest_NQR_line_MHz": 1.77}, "O7": {"Vzz_1e21_V_per_m2": 9.5, "asymmetry": 0.43, "Vzz_axis": "towards a neighbouring P", "isotope": "17O", "quadrupole_coupling_size_MHz": 5.88, "highest_NQR_line_MHz": 1.71}, "O8": {"Vzz_1e21_V_per_m2": 6.75, "asymmetry": 0.23, "Vzz_axis": "towards a neighbouring P", "isotope": "17O", "quadrupole_coupling_size_MHz": 4.18, "highest_NQR_line_MHz": 1.24}, "O9": {"Vzz_1e21_V_per_m2": 13.8, "asymmetry": 0.48, "Vzz_axis": "at 22° to its shortest bond (to P)", "isotope": "17O", "quadrupole_coupling_size_MHz": 8.51, "highest_NQR_line_MHz": 2.45}}}, "ground_state": {"method": "r²SCAN+U", "program": "dft", "energy_above_hull_meV_per_atom": 59, "magnetic_order": "antiferromagnetic"}, "notes_on_the_results": {"notes": ["By Löwdin's projections, O3's p orbital along the axis of Vzz holds 1.48 electrons, and the two across it 1.81 each on average; O4's p orbital along the axis of Vzz holds 1.48 electrons, and the two across it 1.80 each on average; O9's p orbital along the axis of Vzz holds 1.47 electrons, and the two across it 1.80 each on average. These counts move charge from anions to cations, so they compare only between sites with like neighbours, and to about 0.03 electron. In our tests such counts followed large changes of a gradient, but not always those of about 10%.", "Where the asymmetry is near 1, Vzz's sign and axis say little.", "The remaining notes are on the crystal's structure and ground state.", "The crystal's relaxation moved far from the starting structure.", "The crystal lies 59 meV per atom above another structure of this formula, a measured one (COD 1520966) in space group Cc."]}, "run_times": {"this_property": ["r²SCAN+U single point with electric field gradients (52 atoms, 72 k-points, spin-polarised): 91 s on 16 vCPUs (Intel Xeon).", "r²SCAN+U single point (52 atoms, 72 k-points, spin-polarised): 61 s on 16 vCPUs (AMD EPYC).", "Together these used 41 vCPU-minutes."]}}